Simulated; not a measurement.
{"material": "amorphous La₇₁Ti₁₅Y₁₄ oxide", "family": "amorphous high-κ oxides", "design": {"base": "La", "second": "Ti", "second_percent": 15, "third": "Y", "third_percent": 14, "fourth": null, "fourth_percent": 0, "nitrogen": 0}, "nominal_atomic_percent": {"La": 27.57, "O": 61.17, "Ti": 5.83, "Y": 5.44}, "method": "One cell of this glass, which learned potentials quenched from the melt and DFT then relaxed. One cell's values scatter about the glass's. Springs kept the hot anions from pairing. So fast a quench leaves more disorder than a real glass has, and the composition may really crystallise or unmix. VASP then calculated the cells in r²SCAN+rVV10 at one k-point, without spin. A cell counts as relaxed if no force is over 0.15 eV/Å. A learned potential proposes how the ions follow a strain or a field, and directions in which it slides are pinned. That can leave one cell's modulus a fifth too high. The moduli are Voigt's averages, an upper bound. Neighbours are counted within 1.32 times the cation's usual distance to its three nearest anions, and their means are over the cations. The mean bond length averages each kind of bond's median. The formation energy is from the elements' crystals and molecules, whose runs had their own cutoff and k-meshes, with no correction. The electrons' responses are plain r²SCAN's. The spectrum is of independent electrons on a finer mesh, with the empty bands raised by HSE06's shift. Tauc's line is fitted where α is 30,000 to 200,000 per cm, and no gap is given where it ends well below the cells' lowest transitions. The index is at 633 nm, from ε∞ in a finite field, with that spectrum's dispersion.", "check_against_measurements": {"summary": "Against measurements on dense films and bulk glasses of oxides and oxynitrides, this method's mean error, and its root-mean-square error in a change, were: density 1% low and 5% (45 cases); Young's modulus 18% low and 21% (29 cases); index 1% high and 3% (34 cases); dielectric constant κ 3% low and 37% (76 cases); Tauc gap 13% low and 23% (31 cases, and 1 with no value). Over amorphous materials of all sorts, they were 1% high and 2% for 50 bond lengths, and 1% high and 13% for 53 coordination numbers. No formation energy or thermal conductivity was compared.", "properties": {"density": {"bar": "met", "least_change_taken_as_resolved": "12%"}, "Young's modulus": {"bar": "missed, with an error in a change of 21% (23% among films), against a bar of 11% and 64% for predicting no change", "least_change_taken_as_resolved": "26%"}, "refractive index": {"bar": "missed, with an error in a change of 4.1% among films, against a bar of 3.5% and 19% for predicting no change", "least_change_taken_as_resolved": "7%"}, "dielectric constant κ": {"bar": "missed, with an error in a change of 37% (45% among films), against a bar of 15% and 90% for predicting no change", "least_change_taken_as_resolved": "57%"}, "Tauc gap": {"bar": "missed, with an error in a change of 23%, against a bar of 9% and 39% for predicting no change", "least_change_taken_as_resolved": "26%"}, "mean bond length": {"bar": "missed, with an error in a change of 2.7% among films, against a bar of 2% and 22% for predicting no change", "least_change_taken_as_resolved": "4%"}, "mean coordination number": {"bar": "missed, with an error in a change of 13% (15% among films), against a bar of 10% and 69% for predicting no change", "least_change_taken_as_resolved": "17%"}}}, "known_limit": "In the comparison with measurements, five of nine films with much La or Zr had a calculated κ of 1.6 to 1.8 times the measured one, though two of LaLuO₃ had a third too little. So a rise in κ that comes from adding either may not be real.", "atoms_in_the_cell": {"La": 27, "O": 60, "Ti": 6, "Y": 5}, "density_g_per_cm3": 5.776, "youngs_modulus_gpa": 92.538, "mean_coordination": 6.316, "mean_bond_length_angstrom": 2.369, "formation_energy_ev_per_atom": -3.669, "static_dielectric_constant": 24.447, "refractive_index": 2.08, "tauc_gap_ev": 4.602, "bulk_modulus_gpa": 89.084, "shear_modulus_gpa": 34.871, "electronic_dielectric_constant": 4.181, "hse06_gap_between_levels_at_gamma_ev": 4.707, "failures": [], "structure_from_the_learned_potential": {"cubic_cell_side_angstrom": 11.659, "positions_angstrom": {"La": [[11.227, 1.81, 9.436], [2.754, 7.808, 10.562], [11.16, 5.82, 8.553], [11.377, 0.166, 6.081], [1.977, 3.053, 7.055], [2.314, 1.731, 3.718], [5.386, 1.303, 6.244], [4.314, 5.447, 8.358], [5.995, 9.192, 6.248], [5.377, 10.656, 2.443], [7.356, 3.145, 3.126], [4.935, 10.508, 9.902], [7.596, 1.046, 0.111], [5.745, 5.282, 0.267], [3.41, 7.557, 2.237], [11.014, 1.292, 1.463], [11.157, 9.866, 9.985], [9.903, 8.457, 6.465], [8.06, 5.625, 6.241], [7.482, 7.446, 9.692], [2.141, 11.001, 0.807], [1.483, 4.249, 11.45], [7.358, 7.18, 2.98], [0.502, 5.632, 4.158], [7.532, 3.432, 9.013], [9.527, 4.616, 0.518], [8.127, 11.334, 8.467]], "O": [[6.051, 2.83, 11.123], [2.043, 2.657, 1.51], [5.006, 6.823, 10.165], [6.575, 5.415, 8.008], [6.274, 5.093, 4.427], [3.675, 0.533, 2.163], [6.178, 11.181, 4.699], [6.094, 0.924, 9.359], [9.179, 7.968, 1.076], [4.887, 7.882, 4.392], [3.781, 0.941, 10.836], [11.15, 5.974, 10.851], [5.621, 7.235, 1.547], [7.638, 5.057, 1.884], [2.986, 9.693, 2.864], [9.283, 4.043, 7.663], [2.646, 9.868, 8.809], [1.304, 3.464, 4.916], [4.542, 11.096, 7.387], [0.796, 0.01, 3.058], [9.376, 11.162, 1.204], [3.81, 9.572, 0.1], [1.536, 0.835, 8.159], [6.729, 10.456, 0.253], [2.137, 6.392, 0.573], [8.188, 10.283, 6.42], [4.94, 4.075, 2.247], [3.78, 3.768, 10.702], [1.647, 10.253, 6.215], [10.448, 11.244, 8.147], [6.559, 9.389, 8.609], [9.455, 1.078, 4.981], [7.807, 7.769, 5.299], [7.62, 9.596, 2.654], [8.902, 1.656, 9.841], [3.928, 5.08, 6.01], [4.62, 2.696, 4.5], [10.729, 6.329, 5.896], [1.998, 7.552, 5.32], [3.216, 5.732, 3.708], [0.784, 7.757, 2.907], [11.571, 8.286, 8.221], [7.784, 5.222, 10.633], [11.169, 2.97, 11.525], [8.942, 2.451, 1.554], [8.888, 9.62, 10.487], [10.586, 9.969, 4.759], [8.863, 3.773, 4.937], [0.86, 3.781, 9.0], [8.979, 7.023, 8.121], [6.243, 1.309, 1.959], [4.157, 7.618, 7.015], [2.912, 1.043, 6.003], [0.907, 8.977, 11.624], [7.703, 1.898, 7.001], [4.402, 2.825, 8.135], [11.073, 5.384, 2.112], [2.089, 6.478, 8.694], [0.203, 0.193, 11.192], [11.044, 2.263, 6.871]], "Ti": [[3.712, 6.867, 5.363], [9.295, 2.599, 6.232], [4.613, 4.48, 4.096], [2.664, 11.302, 7.384], [4.672, 2.221, 9.892], [8.429, 9.682, 0.804]], "Y": [[1.928, 8.283, 7.405], [11.456, 7.308, 1.036], [1.136, 9.549, 4.006], [4.3, 2.292, 1.121], [8.481, 10.857, 4.341]]}}, "structure_relaxed_by_dft": {"cubic_cell_side_angstrom": 11.609, "positions_angstrom": {"La": [[11.181, 1.791, 9.366], [2.74, 7.764, 10.523], [11.104, 5.791, 8.495], [11.367, 0.241, 5.867], [2.015, 3.039, 7.045], [2.356, 1.766, 3.697], [5.385, 1.247, 6.261], [4.32, 5.435, 8.313], [5.993, 9.158, 6.197], [5.34, 10.577, 2.418], [7.327, 3.104, 3.166], [4.917, 10.422, 9.825], [7.598, 1.03, 0.136], [5.692, 5.24, 0.283], [3.346, 7.535, 2.222], [10.988, 1.318, 1.492], [11.163, 9.832, 9.928], [9.887, 8.535, 6.503], [8.08, 5.655, 6.222], [7.462, 7.415, 9.69], [2.151, 10.984, 0.764], [1.461, 4.211, 11.38], [7.28, 7.14, 2.981], [0.484, 5.617, 4.161], [7.498, 3.416, 8.948], [9.466, 4.603, 0.541], [8.134, 11.264, 8.449]], "O": [[6.042, 2.788, 11.049], [1.974, 2.541, 1.442], [4.978, 6.811, 10.135], [6.569, 5.403, 7.955], [6.251, 5.104, 4.438], [3.664, 0.529, 2.17], [6.123, 11.122, 4.656], [6.048, 0.908, 9.241], [9.114, 7.892, 1.042], [4.9, 7.884, 4.34], [3.801, 0.882, 10.805], [11.075, 5.959, 10.802], [5.559, 7.208, 1.526], [7.565, 5.02, 1.896], [2.919, 9.682, 2.828], [9.274, 4.033, 7.634], [2.588, 9.786, 8.808], [1.316, 3.479, 4.909], [4.472, 10.999, 7.349], [0.747, 0.105, 3.249], [9.331, 11.102, 1.275], [3.799, 9.531, 0.104], [1.6, 0.86, 8.234], [6.72, 10.389, 0.214], [2.116, 6.331, 0.573], [8.134, 10.309, 6.364], [4.88, 4.003, 2.284], [3.768, 3.715, 10.691], [1.55, 10.172, 6.235], [10.436, 11.113, 8.026], [6.556, 9.328, 8.562], [9.375, 1.139, 4.858], [7.82, 7.783, 5.27], [7.565, 9.522, 2.622], [8.854, 1.628, 9.783], [3.875, 5.067, 5.989], [4.643, 2.672, 4.583], [10.739, 6.368, 5.923], [2.023, 7.57, 5.255], [3.219, 5.713, 3.686], [0.763, 7.728, 2.892], [11.546, 8.207, 8.24], [7.721, 5.19, 10.604], [11.082, 2.961, 11.454], [8.904, 2.431, 1.583], [8.893, 9.611, 10.435], [10.499, 9.937, 4.691], [8.879, 3.833, 4.895], [0.856, 3.755, 8.948], [8.943, 7.042, 8.099], [6.225, 1.283, 1.956], [4.153, 7.595, 6.974], [2.801, 0.99, 5.969], [0.913, 8.946, 0.011], [7.661, 1.94, 6.917], [4.422, 2.839, 8.092], [11.04, 5.348, 2.107], [2.108, 6.412, 8.662], [0.181, 0.201, 11.159], [10.986, 2.231, 6.829]], "Ti": [[3.719, 6.86, 5.311], [9.262, 2.621, 6.175], [4.599, 4.455, 4.137], [2.602, 11.237, 7.375], [4.667, 2.177, 9.834], [8.398, 9.623, 0.801]], "Y": [[1.926, 8.212, 7.369], [11.395, 7.275, 1.021], [1.116, 9.507, 4.003], [4.283, 2.261, 1.093], [8.442, 10.819, 4.258]]}}, "run_times": ["melt and quench on the learned potential PET-MAD-S 1.6 (with VASP's single points, to correct its pressure), 6 runs (98 to 103 atoms): 5,038 to 8,353 s each on 4 vCPUs (AMD EPYC, Intel Xeon).", "r²SCAN+rVV10 relaxation in VASP, 6 runs (98 to 103 atoms): 620 to 3,393 s each on 16 vCPUs (AMD EPYC, Intel Xeon).", "r²SCAN response to a field in VASP, 4 runs (98 to 103 atoms): 2,394 to 4,743 s each on 16 vCPUs (AMD EPYC, Intel Xeon).", "r²SCAN+rVV10 force constants in VASP, 4 runs (98 to 103 atoms): 1,787 to 4,507 s each on 16 vCPUs (AMD EPYC, Intel Xeon).", "r²SCAN+rVV10 elastic constants in VASP, 6 runs (98 to 103 atoms): 1,808 to 3,738 s each on 16 vCPUs (AMD EPYC, Intel Xeon).", "HSE06 levels in VASP, 4 runs (98 to 103 atoms): 411 to 1,087 s each on 16 vCPUs (AMD EPYC, Intel Xeon).", "r²SCAN optical spectrum in VASP, 4 runs (98 to 103 atoms): 1,030 to 2,416 s each on 16 vCPUs (AMD EPYC, Intel Xeon)."]}